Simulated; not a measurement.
{"formula": "MgBe2Se3", "space_group": "Cc", "property": "Pockels effect", "method": {"name": "r²SCAN perturbation theory for χ⁽²⁾, the Raman tensors, the Born charges and the vibrations at Γ, in a clamped cell at 0 K and at low optical frequency", "program": "The DFT code for χ⁽²⁾, the Raman tensors and the refractive indices for the vibrations, the Born charges and the clamped permittivity for the crystal's structure, with our own scripts for combining those by Veithen, Gonze and Ghosez's formula", "known_error": "In our tests on ten bulk crystals with gaps over 1.5 eV in r²SCAN, a main entry was typically 16% from the measured one and 0.6 to 1.3 times it, but three or four times off against films of AlN and GaN, and other entries were rougher."}, "notes": ["r is in Voigt's notation, with x along a, y along b and z normal to both. Symmetry gives the entries that aren't listed, and all change sign in the inverted crystal.", "Each largest value is over all polarisations of the light and directions of the field. The field's sense, which isn't given, is the one that makes r positive, and its parts' signs follow that.", "A field E changes the refractive index n by −n³rE/2.", "The electrons' and the ions' parts are given for the six largest entries only.", "The remaining notes are on the crystal's structure and ground state.", "The gap in r²SCAN is typically 20 to 30% too narrow, by our tests."], "values": {"largest_r_pm_per_V": 0.72, "largest_n3r_pm_per_V": 8.4, "largest_n3r_over_the_permittivity_along_the_field_pm_per_V": 1.07, "of_the_largest_r": {"light_polarised": "at θ = 3° from z and φ = 180° from x", "field": "at θ = 6° from z and φ = 0° from x", "electrons_part_pm_per_V": -0.52, "ions_part_pm_per_V": 1.24, "clamped_permittivity_along_the_field": 7.84, "vibrations_that_give_most": [{"frequency_cm-1": 439, "part_pm_per_V": 0.39, "kinetic_energy": "91% on Be"}, {"frequency_cm-1": 384, "part_pm_per_V": 0.26, "kinetic_energy": "92% on Be"}, {"frequency_cm-1": 302, "part_pm_per_V": 0.17, "kinetic_energy": "79% on Mg and 21% on Se"}]}, "r_pm_per_V": {"r33": -0.71, "r11": 0.25, "r21": -0.2, "r62": -0.16, "r42": 0.09, "r51": 0.08, "r31": -0.07, "r13": 0.06, "r53": 0.04, "r23": 0.02}, "electrons_parts_pm_per_V": {"r33": 0.52, "r11": -0.5, "r21": 0.46, "r62": 0.46, "r42": -0.34, "r51": -0.33}, "ions_parts_pm_per_V": {"r33": -1.23, "r11": 0.74, "r21": -0.66, "r62": -0.62, "r42": 0.43, "r51": 0.41}, "refractive_indices_for_light_polarised": {"at θ = 44° from z and φ = 180° from x": 2.268, "along b": 2.27, "at θ = 46° from z and φ = 0° from x": 2.276}}, "structure": {"cell": {"a": 6.624, "b": 11.589, "c": 6.565, "beta": 108.44}, "sites": [["Mg", "4a", 0, 0.0877, 0], ["Be", "4a", 0.0024, 0.4167, 0.9946], ["Be", "4a", 0.4961, 0.2431, 0.9937], ["Se", "4a", 0.3549, 0.3986, 0.0964], ["Se", "4a", 0.3594, 0.2315, 0.6274], ["Se", "4a", 0.4054, 0.0803, 0.1305]], "relaxed_in": "r²SCAN", "starting_structure": "a calculated one from the Alexandria database"}, "ground_state": {"method": "r²SCAN", "program": "dft", "energy_above_hull_meV_per_atom": 51, "magnetic_order": "none"}, "notes_on_the_results": {"notes": ["The electrons' response keeps r²SCAN's own gap, which is about 3.5 eV on its k-mesh, though a mesh can miss the band edges. The cell is clamped, as above its acoustic resonances, so the part that a piezoelectric strain adds is left out.", "The product n³r is largest for about the same light and field as r.", "The ratio of n³r to the clamped permittivity along the field is largest for about the same light and field as r.", "The structure was relaxed with older ones. The vibrations and the Born charges have the older ones too."]}, "run_times": {"this_property": ["r²SCAN DFPT Γ-point phonons, permittivity and Born charges with their ground state (12 atoms, 36 k-points, further k-points of its own for the field's response): 35 s on 16 vCPUs (AMD EPYC).", "r²SCAN DFPT Raman tensors and χ⁽²⁾ with their ground state (12 atoms, 3×3×3 k-mesh, further k-points of its own for the field's response): 4.1 min on 16 vCPUs (Intel Xeon).", "Together these used 75 vCPU-minutes."]}}